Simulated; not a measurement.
{"formula": "Zn2MoO4(SeO3)", "space_group": "P2_1", "property": "relaxed structure and ground state", "method": {"name": "SCAN", "program": "VASP 6.6.1", "in_general": "The crystal is relaxed with density functional theory in VASP, a plane-wave PAW code, using SCAN, a meta-GGA functional, with spin. DFT starts from a learned potential's guess (PET-MAD or PET-OMat) where that lies near the starting structure, and from the starting structure too where the guess goes far. A few collinear magnetic orders are tried wherever a moment survives, and the relaxation keeps the starting symmetry unless such an order lowers it. All this is at 0 K, for perfectly ordered crystals, without zero-point energy, spin–orbit coupling, a Hubbard U or long-range dispersion forces. VASP gives the energies, forces and stresses, and our own optimiser moves the atoms and the cell, with the stress corrected for the finite cutoff."}, "values": {"volume_Å3_per_atom": 13.77, "density_g_per_cm3": 4.58, "formation_energy_eV_per_atom": -1.631, "band_gap_eV": 4.11, "least_direct_gap_eV": 4.11, "magnetic_order": "none"}, "structure": {"cell": {"a": 5.138, "b": 8.274, "c": 7.211, "beta": 98.71}, "sites": [["Zn", "2a", 0.0322, 0, 0.2726], ["Zn", "2a", 0.4401, 0.1777, 0.986], ["Mo", "2a", 0.4286, 0.6655, 0.4838], ["Se", "2a", 0.0386, 0.8797, 0.8841], ["O", "2a", 0.1667, 0.3435, 0.9512], ["O", "2a", 0.2046, 0.6994, 0.8776], ["O", "2a", 0.2237, 0.5128, 0.552], ["O", "2a", 0.2512, 0.8467, 0.4505], ["O", "2a", 0.2601, 0.9777, 0.0495], ["O", "2a", 0.2923, 0.1884, 0.3381], ["O", "2a", 0.4779, 0.1095, 0.7332]], "relaxed_in": "SCAN", "starting_structure": "a measured one from the Crystallography Open Database", "before_relaxation": {"space_group": "P2_1", "cell": {"a": 5.181, "b": 8.324, "c": 7.154, "beta": 98.41}, "sites": [["Zn", "2a", 0.0326, 0, 0.2727], ["Zn", "2a", 0.4387, 0.1808, 0.9939], ["Mo", "2a", 0.4259, 0.6681, 0.4849], ["Se", "2a", 0.0429, 0.8792, 0.8822], ["O", "2a", 0.1622, 0.3446, 0.9532], ["O", "2a", 0.2018, 0.6987, 0.8757], ["O", "2a", 0.2207, 0.5145, 0.5447], ["O", "2a", 0.2507, 0.8475, 0.4551], ["O", "2a", 0.2667, 0.9731, 0.0444], ["O", "2a", 0.304, 0.1872, 0.3297], ["O", "2a", 0.4735, 0.1173, 0.7305]]}}, "measured": ["Measured at 293 K: a = 5.181 Å, b = 8.324 Å, c = 7.154 Å and β = 98.41° (Nguyen et al., Inorganic Chemistry, 2011; COD 4325286). The relaxed volume is 0.7% smaller. In the measured cell, the relaxed fractional coordinates put every atom within 0.10 Å of its measured place."], "notes_on_the_results": {"notes": ["Relaxed Zn₂MoO₄(SeO₃): space group P2_1, 22 atoms in the primitive cell, 13.77 Å³ per atom, 4.58 g/cm³", "Neighbours: Zn1 has 6 O at 1.96 to 2.23 Å [ZnO₆ octahedron, uneven bonds, angles 69 to 107°]. Zn2 has 5 O (3 at 1.95, 1 at 1.98 and 1 at 2.76 Å) [1 more O at 2.95 Å]. Mo has 4 O at 1.75 to 1.78 Å [MoO₄ tetrahedron]. Se has 3 O (2 at 1.72 and 1 at 1.73 Å) [SeO₃ trigonal pyramid]. O1 and O2 have 1 Se at 1.72 to 1.73 Å and 2 Zn (1 at 1.95 and 1 at 2.20 to 2.23 Å). O3, O4 and O7 have 1 Mo at 1.75 to 1.77 Å and 1 Zn at 1.95 to 2.02 Å (Mo–O–Zn 135 to 148°). O5 has 1 Se at 1.72 Å and 2 Zn at 1.98 and 2.14 Å. O6 has 1 Mo at 1.78 Å and 2 Zn at 2.06 and 2.76 Å. The shortest Zn–Mo distance is 3.34 Å and Zn–Zn 3.48 Å.", "Formation energy: −1.631 eV per atom, from hcp Zn (space group P6_3/mmc), bcc Mo (space group Im-3m), trigonal Se (space group P3_121) and O₂ molecules.", "Magnetism: no moments survive from a start with parallel spins.", "Band gap (SCAN): 4.11 eV, direct, at Γ."]}, "run_times": {"this_calculation": ["The learned potential PET-MAD, first guess at the structure, which DFT may not use (22 atoms): 18 s on 4 vCPUs (AMD EPYC).", "VASP, SCAN single point (22 atoms, 20 k-points, spin-polarised, light settings): 11 min on 4 vCPUs (AMD EPYC).", "VASP, SCAN single point (22 atoms, 72 k-points): 4.9 min on 16 vCPUs (AMD EPYC).", "The learned potential PET-OMat, finite-difference Hessian to precondition DFT's relaxation (22 atoms): 11 s on 4 vCPUs (AMD EPYC).", "VASP, SCAN relaxation (22 atoms, 20 k-points, 6 steps): 14 min on 16 vCPUs (AMD EPYC).", "VASP, SCAN single point with band energies (22 atoms, 36 k-points, bands at 105 k-points): 18 min on 16 vCPUs (Intel Xeon).", "Together these used 10 vCPU-hours."]}}